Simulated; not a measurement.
{"material": "amorphous Si₆₄Ta₂₇Ti₉ oxynitride with 22% N", "family": "silicate, aluminate and oxynitride glasses", "design": {"Al": 0, "Mg": 0, "Sr": 0, "La": 0, "Y": 0, "Sc": 0, "Ta": 27, "Ti": 9, "nitrogen": 22}, "nominal_atomic_percent": {"Si": 21.89, "Ta": 9.24, "Ti": 3.08, "O": 51.32, "N": 14.47}, "method": "A learned potential (a NEP fitted to r²SCAN) cooled 16 melts of about 400 atoms from 3843 K at 7 K/ps in LAMMPS. Anions were kept from pairing in the melts, and any percentage of N in the name is of the anions. The densities and neighbours are the potential's, at 300 K, over the 16 that stayed amorphous. The mean coordination counts the anions around a cation, which lie within 2.1 Å of Si, 2.6 Å of Ta and 2.55 Å of Ti, or 0.1 Å more for nitrogen. The neighbours are counted in the same way. The rest are means over small cells, which the potential quenched faster. r²SCAN in the DFT code relaxed the atoms without spin, in a cell whose volume the potential had set, and HSE06 was run on the result. A gap lies between a cell's highest filled and lowest empty levels at Γ, so tail and defect states count. The formation energy is from the elements' crystals and O₂ and N₂ molecules, with no correction. The quench is many orders of magnitude faster than any real melt's, and the glass has no hydrogen or pores, so a deposited film may be denser or lighter. This composition may crystallise, unmix or lose nitrogen when it is really melted.", "check_against_measurements": {"summary": "This method's density was compared with 56 measurements on bulk silicate, aluminate and oxynitride glasses, of which 23 were new after the potential's last refit. It was 4% low on average and 11% low at worst, in the only glass with Ta, and a change between two glasses was off by 3.7% (root mean square). Only one glass had Ti, and every one with nitrogen also had Mg, Sr, Sc, Y or La. The number density is the same quantity over the known mean mass, so it has the same errors. No deposited film was compared, and nor was any gap, formation energy or coordination number.", "properties": {"density": {"bar": "met", "least_change_taken_as_resolved": "8%"}, "number density": {"bar": "met", "least_change_taken_as_resolved": "8%"}}}, "density_g_per_cm3": {"mean": 3.957, "standard_error": 0.028}, "atoms_per_nm3": {"mean": 68.944, "standard_error": 0.447}, "mean_coordination": {"mean": 4.344, "standard_error": 0.012}, "formation_energy_ev_per_atom": {"mean": -2.448, "standard_error": 0.007}, "r2scan_gap_ev": {"mean": 2.015, "standard_error": 0.135}, "hse06_gap_ev": {"mean": 3.046, "standard_error": 0.115}, "each_glass_density_g_per_cm3": [4.208, 3.799, 4.061, 4.021, 3.885, 3.95, 3.909, 3.985, 3.98, 3.835, 3.943, 4.081, 3.937, 3.882, 4.046, 3.789], "neighbours": {"Si": {"O": {"number": 3.035, "distance_angstrom": 1.632}, "N": {"number": 0.97, "distance_angstrom": 1.726}}, "Ta": {"O": {"number": 3.359, "distance_angstrom": 1.975}, "N": {"number": 1.724, "distance_angstrom": 2.02}}, "Ti": {"O": {"number": 3.071, "distance_angstrom": 1.909}, "N": {"number": 1.47, "distance_angstrom": 1.983}}}, "small_cells": {"asked": 6, "relaxed": 6, "with_hse06": 6, "whose_relaxation_ended_early": 0, "with_crystalline_order": 0}, "run_times": ["a learned potential's quench at 7 K/ps in LAMMPS, 4 melts to a run, 4 runs (398 to 403 atoms): 2,682 to 3,798 s each on 4 vCPUs (AMD EPYC, Intel Xeon).", "a learned potential's quench of 6 small cells in LAMMPS (82 atoms): 193 s on 4 vCPUs (AMD EPYC).", "r²SCAN relaxation, 6 runs (76 to 82 atoms): 38 to 126 s each on 16 vCPUs (AMD EPYC, Intel Xeon).", "r²SCAN single point, 6 runs (76 to 82 atoms): 7 to 18 s each on 16 vCPUs (AMD EPYC, Intel Xeon).", "HSE06 single point, 6 runs (76 to 82 atoms): 14 to 21 s each on 16 vCPUs (AMD EPYC, Intel Xeon)."]}